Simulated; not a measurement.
{"formula": "Ca2Rh3In", "space_group": "R-3m", "property": "plasma frequency and Fermi velocity", "method": {"name": "r²SCAN", "program": "The DFT code and BoltzTraP2 26.3.1", "known_error": "In our tests on 28 metals, its plasma frequencies missed the measured ones by 13% in the median and were mostly too high, most of all in the magnets Fe and FeSn, at 1.7 and 2.6 times the measured."}, "notes": ["BoltzTraP2 interpolated the bands from 489 irreducible k-points. The sums over the Fermi surface are at 300 K, without spin–orbit coupling. The plasma frequency is Drude's, unscreened. All electrons are taken to have one mean free path λ, which isn't calculated. Correlations that make electrons heavier are left out."], "values": {"plasma_frequency_eV": 3.84, "rms_fermi_velocity_1e5_m_per_s": 4.61, "resistivity_times_mean_free_path_1e-16_ohm_m2": 16.3, "lowest_plasma_frequency_eV": 3.62, "highest_plasma_frequency_eV": 4.24, "resistivity_times_mean_free_path_along_best_axis_1e-16_ohm_m2": 15.1, "resistivity_times_mean_free_path_along_worst_axis_1e-16_ohm_m2": 16.9}, "structure": {"cell": {"a": 5.566, "c": 12.832}, "sites": [["Ca", "6c", 0, 0, 0.3759], ["Rh", "9d", 0.5, 0, 0.5], ["In", "3a", 0, 0, 0]], "relaxed_in": "r²SCAN", "starting_structure": "a calculated one from the Alexandria database"}, "ground_state": {"method": "r²SCAN", "program": "dft", "energy_above_hull_meV_per_atom": 9, "magnetic_order": "none"}, "notes_on_the_results": {"notes": ["The plasma frequency is 3.62 eV in the ab plane and 4.24 along c, with a root mean square of 3.84. On their own k-mesh, these sums have 0.51 states per eV and atom at the Fermi level.", "The resistivity times λ is 16.9 × 10⁻¹⁶ Ω m² in the ab plane and 15.1 along c, with a harmonic mean of 16.3."]}, "run_times": {"this_property": ["r²SCAN single point with band energies, 5 runs (6 atoms, 432 k-points): from 8 s (bands at 77 k-points) to 35 s (bands at 320 k-points) on 4 vCPUs, summing to 89 s.", "BoltzTraP2, band interpolation and Boltzmann transport, 3 runs (6 atoms, 6 bands): from 4 s (77 irreducible k-points) to 5 s (489 irreducible k-points) on 4 vCPUs (Intel Xeon), summing to 13 s.", "Together these used 6.8 vCPU-minutes."]}}